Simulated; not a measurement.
{"material": "amorphous HfAl₂O₅", "defect": "N in place of O", "method": "These results are calculated by density functional theory, in the hybrid HSE06 unless a key names another functional. The film is modelled by 6 periodic cells, with no surface, which were chosen from 8 for a low energy and a wide gap. First the learned potential PET-MAD-S 1.6 quenched them from the melt at about 70 K/ps, with springs to keep hot anions from pairing. r²SCAN then aged each by keeping whichever of over 100 local disturbances lowered it, and r²SCAN+rVV10 relaxed it to zero stress. Plain r²SCAN then relaxed its atoms once more. Each site is a random O atom of a cell. The film only relaxes about the defect, and isn't melted or annealed with it, so an impurity that was there during growth may be bonded otherwise. Our plane-wave PAW DFT code relaxed each charge at fixed volume and spin, first in r²SCAN (500 eV) from distorted starts and from the neighbouring charges' structures, and then in HSE06 (450 eV) from the best of those, at the k-point (¼, ¼, ¼), with Γ too for the band edges. Spin–orbit coupling and zero-point motion are left out. Charged cells have Kumagai and Oba's correction, and vertical levels that of Gake et al., both in our own code, with the film's dielectric constants from perturbation theory in r²SCAN, at Γ in one to three of its cells.", "known_error": "In our tests, mostly on vacancies, H and main-group guests in oxides and nitrides, a site's thermodynamic level in HSE06 moved by 0.05 eV in VASP at the same structures (root mean square), by 0.2 in a cell four times as large, and by 0.2 with 60% more starts, which moved a mean of six sites by 0.1. Most hardly moved, and a few by 1 eV or more. Those starts moved HSE06's vertical levels by 0.4 eV, and formation energies in both HSE06 and r²SCAN by 0.2, apart from two sites in Si₃N₄. Where we compared them, HSE06's gaps of such cells lay from about 1.5 eV under measured ones (SiO₂ and AlN) to about 1 over (Nb₂O₅), so whether a level near an edge is in a real film's gap isn't settled.", "check_against_measurements": "In HSE06, eleven vertical levels in amorphous oxides were 0.9 eV from measured absorption, photoemission and detrapping energies (root mean square), which misses our bar of 0.6, though an absorption also has the attraction that these leave out. The error in a change was 1.2 eV, against 2.1 for predicting none. HSE06's thermodynamic levels in two silicate glasses failed against redox potentials in melts: under 80% of pairs were in order, and changes were worse than predicting none. A melt compensates each charge and these cells don't, and the errors follow the defect's charge, by about 1 eV for each unit.", "definitions": "A level is the Fermi level at which two relaxed charges are equal in energy, whatever barrier lies between them. A vertical level keeps the atoms of its first charge, and has no attraction between electron and hole. Each method's edges are its own highest filled and lowest empty levels of the same cell with nothing added. They can be tail states, and they and the film's own traps can lie on the miscoordinated atoms that a fast quench leaves. U is the level at which a charge gains an electron less that at which it loses one. It is given only at sites where every carrier is on or beside the defect, so its mean needn't be the difference of the mean levels. A carrier counts as spread if under about half of it lies in a sphere of 15 atoms' volume. So small a cell can't hold a shallow, hydrogen-like state. A state with no unpaired electron is spin-restricted. Each method has its own state of each charge, which is the lowest that it found, except that one with a spread carrier has to be 0.7 eV lower to count, and one with a carrier trapped elsewhere 0.5 eV. Charges that weren't tried can be lower, as the film itself can trap further carriers. A bond is any contact within 0.45 Å of the covalent radii's sum that no third atom bridges at over 80°. Formation energies have the Fermi level at the method's own valence edge, and exchange atoms with N₂ molecules and O₂ molecules. They leave out what the glass itself gained, where undoing the defect shows a gain. An atom's spin or share is that in its Voronoi cell.", "charges_tried": ["+1", "0", "−1"], "site": "5 of 6", "place_angstrom": [4.16, 9.29, 8.01], "bonds_of_the_O_that_was_there_in_r2scan": "Al at 1.77, Al at 1.78, Hf at 2.43 Å", "the_host_cells_atoms_by_number_of_bonds_in_r2scan": {"Al": {"4": 15, "5": 12, "6": 1}, "Hf": {"5": 1, "6": 10, "7": 3}, "O": {"2": 6, "3": 56, "4": 8}}, "structure_before_relaxing_made_from_the_r2scan_host": {"lattice_angstrom": [[10.618, 0.159, -0.004], [0.159, 11.308, 0.23], [-0.005, 0.229, 10.898]], "positions_angstrom": {"Al1": [0.99, 9.96, 5.15], "Al2": [2.52, 11.26, 3.13], "Al3": [4.6, 9.72, 4.42], "Al4": [9.24, 10.96, 9.61], "Al5": [4.25, 2.27, 3.97], "Al6": [3.45, 5.4, 7.94], "Al7": [0.37, 10.29, 1.71], "Al8": [7.95, 9.86, 1.03], "Al9": [1.33, 5.86, 6.26], "Al10": [2.02, 4.98, 10.68], "Al11": [8.77, 0.58, 6.3], "Al12": [4.76, 6.37, 10.6], "Al13": [8.96, 1.45, 0.62], "Al14": [5.3, 5.09, 2.77], "Al15": [1.32, 0.73, 10.4], "Al16": [6.18, 1.04, 2.01], "Al17": [0.28, 8.64, 10.12], "Al18": [4.34, 3.21, 1.13], "Al19": [1.11, 1.17, 5.49], "Al20": [1.08, 3.37, 8.15], "Al21": [9.32, 8.65, 3.55], "Al22": [3.36, 9.65, 9.55], "Al23": [10.14, 5.83, 8.77], "Al24": [3.46, 7.29, 4.1], "Al25": [6.49, 0.38, 4.96], "Al26": [2.28, 7.64, 0.85], "Al27": [2.99, 8.5, 6.92], "Al28": [2.62, 1.19, 8.22], "Hf29": [7.99, 7.47, 10.2], "Hf30": [9.93, 8.75, 7.07], "Hf31": [6.82, 5.94, 7.63], "Hf32": [9.13, 1.92, 3.62], "Hf33": [6.51, 9.34, 7.4], "Hf34": [1.32, 2.82, 2.35], "Hf35": [6.52, 7.05, 4.59], "Hf36": [5.72, 0.67, 9.84], "Hf37": [5.57, 2.73, 7.17], "Hf38": [8.48, 2.88, 8.6], "Hf39": [5.12, 9.12, 1.51], "Hf40": [1.18, 5.87, 3.1], "Hf41": [9.1, 4.32, 5.71], "Hf42": [8.8, 5.41, 2.33], "O43": [9.84, 7.03, 2.91], "O44": [-0.4, 8.75, 5.03], "O45": [10.76, 5.18, 5.09], "O46": [4.97, 4.94, 0.99], "O47": [6.89, 5.74, 3.03], "O48": [3.45, 5.52, 9.72], "O49": [10.42, 11.64, 10.9], "O50": [6.49, 10.65, 1.79], "O51": [8.18, 5.79, 0.59], "O52": [8.33, 10.14, 6.82], "O53": [2.52, 7.51, 2.63], "O54": [5.89, 7.5, 6.52], "O55": [1.64, 2.17, 9.41], "O56": [6.76, 1.24, 6.45], "O57": [10.59, 6.75, 7.27], "O58": [5.05, 4.78, 7.62], "O59": [10.23, 1.65, 1.87], "O60": [4.64, 5.96, 4.13], "O61": [2.31, 4.28, 3.22], "O62": [3.49, 8.68, 5.24], "O63": [6.07, 6.77, 9.51], "O64": [2.81, 6.82, 7.22], "O65": [4.97, 3.37, 2.82], "O66": [10.62, 11.42, 5.97], "O67": [7.7, 8.43, 4.06], "O68": [5.77, 10.23, 5.6], "O69": [8.99, 0.97, 8.14], "O70": [7.84, 5.96, 5.76], "O71": [7.95, 7.96, 8.06], "O72": [8.13, 0.37, 4.42], "O73": [9.1, 2.97, 10.39], "O74": [4.14, 7.57, 0.55], "O75": [10.39, 9.83, 8.73], "O76": [0.83, 8.78, 0.91], "O77": [2.26, -0.05, 4.84], "O78": [2.14, 8.4, 9.92], "O79": [8.38, 5.52, 8.87], "O80": [8.55, 3.84, 3.77], "O81": [9.14, 2.3, 5.74], "O82": [1.06, 10.2, 3.36], "O83": [5.16, 8.28, 3.45], "O84": [6.88, 8.38, 0.8], "O85": [0.81, 4.68, 9.48], "O86": [9.29, 9.92, 2.24], "O87": [1.63, 1.9, 6.98], "O88": [1.64, 6.0, 0.91], "O89": [4.33, 1.43, 8.38], "O90": [7.76, 1.75, 1.97], "O91": [5.18, 1.71, 0.68], "O92": [10.57, 4.48, 2.12], "O93": [4.48, 10.43, 10.74], "O94": [1.75, 0.12, 1.15], "O95": [4.0, 10.35, 2.89], "O96": [7.82, 0.41, 10.65], "O97": [10.08, 7.26, 9.83], "O98": [0.55, 2.11, 4.11], "O99": [2.31, 11.07, 9.36], "O100": [10.04, 3.94, 7.63], "O101": [2.12, 4.47, 7.22], "O102": [8.93, 9.39, 10.57], "O103": [7.35, 3.9, 7.08], "O104": [2.63, 3.32, 0.68], "O105": [5.53, 1.03, 3.66], "O106": [4.38, 2.61, 5.63], "O107": [2.01, 6.57, 4.81], "O108": [2.95, 1.66, 2.95], "O109": [6.58, 10.49, 9.0], "O110": [6.56, 2.34, 9.05], "O111": [1.36, 9.09, 6.71], "N112": [4.16, 9.29, 8.01]}}, "gap_in_hse06_ev": 5.74, "gap_in_r2scan_ev": 4.64, "levels": [{"charges": "+1/0", "above_valence_edge_in_hse06_ev": 1.08, "below_conduction_edge_in_hse06_ev": 4.66, "above_valence_edge_in_r2scan_ev": 0.1}, {"charges": "0/−1", "above_valence_edge_in_hse06_ev": 2.27, "below_conduction_edge_in_hse06_ev": 3.47, "above_valence_edge_in_r2scan_ev": 1.44}], "vertical_levels": [{"from_charge": "0", "to_charge": "−1", "above_valence_edge_in_hse06_ev": 3.73, "below_conduction_edge_in_hse06_ev": 2.02}, {"from_charge": "−1", "to_charge": "0", "above_valence_edge_in_hse06_ev": 0.78, "below_conduction_edge_in_hse06_ev": 4.96}], "u_by_charge_in_hse06_ev": {"0": 1.19}, "states_in_hse06": [{"charge": "+1", "unpaired_electrons": 0, "carriers": "on or beside the defect", "lowest_of_the_charges_tried_at_fermi_levels": "below 1.08 eV", "formation_energy_in_hse06_ev": 4.14, "formation_energy_in_r2scan_ev": 5.08, "correction_included_in_hse06_ev": 0.1, "bonds_of_the_added_N": "O at 1.52, Al at 1.87, Al at 2.01, Hf at 2.28 Å", "new_bonds_between_anions": ["O109–N112 at 1.52 Å"], "other_minima": [{"uncorrected_energy_over_this_in_hse06_ev": 0.19, "unpaired_electrons": 2, "carriers": "some trapped elsewhere in the film"}], "unpaired_electrons_tried_in_either_method": [0, 2], "starts": {"HSE06": 2, "r²SCAN": 12}, "largest_force_ev_per_angstrom": 0.015, "relaxed_positions_of_atoms_that_moved_over_0.15_angstrom": {"Al13": [9.16, 1.62, 0.67], "Al22": [3.33, 9.64, 9.7], "Hf33": [6.47, 9.23, 7.24], "Hf34": [1.4, 2.92, 2.43], "Hf36": [5.54, 0.71, 9.77], "O49": [10.21, 11.71, 10.95], "O52": [8.32, 10.2, 7.02], "O55": [1.46, 2.14, 9.44], "O59": [10.36, 1.84, 1.9], "O89": [4.19, 1.69, 8.44], "O90": [7.88, 1.58, 1.9], "O94": [1.64, -0.02, 1.13], "O96": [7.41, -0.04, 10.15], "O109": [5.31, 10.52, 8.3], "N112": [4.4, 9.3, 8.21]}}, {"charge": "0", "unpaired_electrons": 1, "carriers": "on or beside the defect", "lowest_of_the_charges_tried_at_fermi_levels": "above 1.08 eV and below 2.27 eV", "formation_energy_in_hse06_ev": 5.21, "formation_energy_in_r2scan_ev": 5.17, "bonds_of_the_added_N": "Al at 1.87, Al at 1.88, Hf at 2.37 Å", "atoms_with_most_spin": [{"atom": "N112", "spin": 0.9}], "unpaired_electrons_tried_in_either_method": [1], "starts": {"HSE06": 1, "r²SCAN": 15}, "largest_force_ev_per_angstrom": 0.014}, {"charge": "−1", "unpaired_electrons": 0, "lowest_of_the_charges_tried_at_fermi_levels": "above 2.27 eV", "formation_energy_in_hse06_ev": 7.48, "formation_energy_in_r2scan_ev": 6.61, "correction_included_in_hse06_ev": 0.11, "bonds_of_the_added_N": "Al at 1.81, Al at 1.85, Hf at 2.10 Å", "unpaired_electrons_tried_in_either_method": [0], "starts": {"HSE06": 1, "r²SCAN": 7}, "largest_force_ev_per_angstrom": 0.04, "relaxed_positions_of_atoms_that_moved_over_0.15_angstrom": {"Al4": [8.82, 10.84, 9.44], "Hf33": [6.32, 9.33, 7.42], "O109": [6.9, 10.57, 9.02], "N112": [4.31, 9.34, 8.02]}}]}